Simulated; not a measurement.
{"material": "amorphous Ge₃₂Te₆₈", "family": "infrared chalcogenide glasses", "design": {"base": "Te", "second": "Ge", "second_percent": 32, "third": null, "third_percent": 0, "fourth": null, "fourth_percent": 0}, "nominal_atomic_percent": {"Ge": 32.0, "Te": 68.0}, "method": "One cell of this glass, which learned potentials quenched from the melt and DFT then relaxed. One cell's values scatter about the glass's. The melts were cooled under a load, which was chosen to bring six trial glasses near their measured densities. So fast a quench leaves more disorder than a real glass has, and the composition may really crystallise or unmix. VASP then calculated the cells in r²SCAN+rVV10 at one k-point, without spin. A cell counts as relaxed if no force is over 0.15 eV/Å. A learned potential proposes how the ions follow a strain or a field, and directions in which it slides are pinned. That can leave one cell's modulus a fifth too high. The moduli are Voigt's averages, an upper bound. Neighbours are counted within 0.4 Å of the sum of their covalent radii but not across four-membered rings, and their means are over the atoms. The mean bond length averages each kind of bond's median. The formation energy is from the elements' crystals and molecules, whose runs had their own cutoff and k-meshes, with no correction. The electrons' responses are plain r²SCAN's. The spectrum is of independent electrons on a finer mesh, with the empty bands raised by HSE06's shift. Tauc's line is fitted where α is 100,000 to 400,000 per cm. The index is at 1550 nm, from that spectrum alone. The index leaves out the defects' absorption, below the Tauc gap or under 0.25 eV in r²SCAN. A nearly gapless cell's index can be a fifth from the others'.", "check_against_measurements": {"summary": "Against measurements on chalcogenide films and glasses, this method's mean error, and its root-mean-square error in a change, were: density 3% low and 4% (32 cases, and 1 with no value); Young's modulus 14% low and 20% (32 cases); index 7% high and 11% (18 cases); dielectric constant κ 4% high and 24% (8 cases, and 2 with no value); Tauc gap 22% low and 29% (27 cases). Over amorphous materials of all sorts, they were 1% high and 2% for 50 bond lengths, and 1% high and 13% for 53 coordination numbers. Between like materials the Tauc gap did no better than predicting no change. There were too few cases to judge dielectric constant κ. No formation energy or thermal conductivity was compared.", "properties": {"density": {"bar": "met", "least_change_taken_as_resolved": "10%"}, "Young's modulus": {"bar": "missed, with an error in a change of 20%, against a bar of 13% and 44% for predicting no change", "least_change_taken_as_resolved": "22%"}, "refractive index": {"bar": "missed, with an error in a change of 11%, against a bar of 3.5% and 22% for predicting no change", "least_change_taken_as_resolved": "13%"}, "mean bond length": {"bar": "missed, with an error in a change of 2.7% among films, against a bar of 2% and 22% for predicting no change", "least_change_taken_as_resolved": "4%"}, "mean coordination number": {"bar": "missed, with an error in a change of 13% (15% among films), against a bar of 10% and 69% for predicting no change", "least_change_taken_as_resolved": "17%"}}, "failed": {"Tauc gap, between like materials": "an error in a change of 29%, against a bar of 9% and 24% for predicting no change"}}, "atoms_in_the_cell": {"Ge": 32, "Te": 68}, "density_g_per_cm3": 5.325, "youngs_modulus_gpa": 20.799, "mean_coordination": 2.78, "mean_bond_length_angstrom": 2.694, "formation_energy_ev_per_atom": 0.067, "bulk_modulus_gpa": 15.938, "shear_modulus_gpa": 8.109, "failures": [], "structure_from_the_learned_potential": {"cubic_cell_side_angstrom": 14.923, "positions_angstrom": {"Ge": [[5.748, 7.186, 10.637], [7.679, 0.699, 11.703], [11.792, 11.221, 13.139], [10.98, 3.789, 9.219], [10.454, 0.179, 9.116], [2.936, 5.503, 13.887], [6.709, 5.43, 14.288], [6.868, 6.996, 7.194], [7.415, 8.63, 4.051], [0.626, 11.527, 14.3], [1.68, 14.248, 7.885], [5.015, 10.327, 8.699], [1.614, 1.725, 5.355], [13.866, 14.617, 0.05], [2.785, 5.078, 7.741], [11.111, 1.989, 1.327], [12.039, 3.771, 5.666], [12.22, 10.547, 2.293], [13.015, 9.091, 14.013], [5.42, 14.894, 2.841], [8.194, 12.569, 3.767], [5.021, 13.13, 10.901], [10.196, 6.126, 2.541], [2.572, 3.013, 10.968], [13.894, 4.477, 7.293], [12.188, 12.528, 6.805], [3.407, 11.618, 2.043], [7.269, 11.965, 1.537], [2.918, 7.607, 2.671], [14.739, 10.364, 10.782], [8.619, 3.944, 14.618], [9.128, 2.503, 12.722]], "Te": [[10.734, 14.241, 1.001], [13.2, 7.935, 1.447], [5.189, 3.102, 4.93], [0.401, 2.623, 12.652], [11.116, 10.262, 6.089], [1.492, 14.923, 10.398], [9.764, 3.411, 6.92], [12.231, 5.933, 4.189], [0.681, 8.553, 9.005], [5.756, 12.819, 8.426], [11.33, 1.416, 13.493], [7.372, 14.919, 4.571], [8.981, 7.004, 5.722], [0.055, 6.38, 10.583], [0.661, 4.607, 14.818], [6.198, 14.076, 0.501], [7.633, 10.883, 5.62], [4.871, 3.267, 8.205], [8.219, 4.692, 3.577], [4.739, 2.405, 2.265], [5.96, 6.247, 1.726], [8.535, 13.34, 12.751], [10.866, 5.197, 0.154], [3.636, 0.598, 6.654], [4.057, 9.687, 11.097], [12.443, 1.737, 9.79], [1.659, 9.946, 2.941], [5.08, 0.636, 11.836], [4.852, 3.73, 13.556], [0.589, 6.395, 2.246], [3.588, 9.829, 6.54], [8.34, 2.384, 1.732], [0.641, 9.066, 13.238], [11.643, 7.438, 12.586], [2.498, 12.367, 11.039], [12.195, 1.544, 4.266], [3.064, 12.441, 14.482], [1.602, 0.452, 14.042], [12.088, 9.621, 10.848], [8.022, 1.085, 9.163], [13.907, 12.908, 12.758], [3.935, 7.688, 0.083], [7.289, 8.928, 8.967], [10.472, 14.471, 6.586], [14.14, 12.961, 5.103], [2.464, 4.38, 5.12], [2.759, 5.845, 11.288], [4.816, 7.272, 5.678], [5.519, 10.096, 1.979], [14.485, 12.391, 1.619], [1.477, 11.661, 7.455], [13.266, 12.675, 9.153], [1.288, 0.777, 2.919], [10.799, 12.855, 3.477], [7.417, 7.401, 12.745], [14.517, 0.482, 6.706], [13.483, 9.949, 4.656], [10.707, 12.928, 10.537], [9.627, 8.733, 2.192], [6.386, 11.352, 12.217], [0.284, 6.282, 6.017], [14.071, 2.527, 2.405], [6.882, 5.061, 8.965], [9.536, 4.564, 11.215], [9.04, 10.918, 0.026], [12.331, 5.985, 8.763], [1.016, 3.163, 8.66], [3.546, 13.39, 3.936]]}}, "structure_relaxed_by_dft": {"cubic_cell_side_angstrom": 15.082, "positions_angstrom": {"Ge": [[5.748, 7.166, 10.62], [7.708, 0.644, 11.772], [11.966, 11.308, 13.695], [11.117, 3.787, 9.342], [10.551, 0.172, 9.117], [3.084, 5.544, 14.029], [6.941, 5.428, 14.392], [6.883, 6.953, 7.164], [7.382, 8.778, 3.974], [0.576, 11.75, 14.451], [1.721, 14.247, 7.958], [4.961, 10.331, 8.724], [1.783, 1.558, 5.414], [14.088, 14.828, 0.027], [2.827, 5.098, 7.828], [11.524, 1.748, 1.185], [12.296, 3.791, 5.87], [11.816, 10.71, 2.186], [13.261, 9.162, 14.389], [5.485, 0.12, 2.802], [8.133, 12.731, 3.747], [5.034, 13.202, 10.952], [10.477, 6.216, 2.671], [2.491, 3.083, 11.152], [14.116, 4.646, 7.504], [12.395, 12.787, 6.836], [3.318, 11.932, 2.015], [7.201, 12.175, 1.519], [3.029, 7.937, 2.69], [14.848, 10.494, 11.028], [8.926, 3.964, 14.761], [9.208, 2.413, 12.851]], "Te": [[10.637, 14.329, 0.754], [13.533, 7.971, 1.658], [5.266, 3.082, 5.093], [0.334, 2.757, 12.876], [11.422, 10.414, 6.478], [1.512, 15.009, 10.471], [9.945, 3.529, 7.005], [12.514, 5.904, 4.379], [0.486, 8.559, 9.33], [5.729, 12.823, 8.458], [11.384, 1.151, 13.48], [7.451, 0.047, 4.53], [8.955, 7.139, 5.606], [14.997, 6.311, 10.862], [0.813, 4.653, 15.006], [6.144, 14.291, 0.446], [7.58, 11.0, 5.545], [5.015, 3.235, 8.365], [8.427, 4.698, 3.476], [4.978, 2.624, 2.327], [6.128, 6.317, 1.644], [8.563, 13.414, 12.61], [11.181, 5.248, 0.208], [3.737, 0.453, 6.829], [4.087, 9.716, 11.14], [12.588, 1.708, 9.813], [1.55, 10.161, 2.725], [5.102, 0.585, 11.809], [5.009, 3.757, 13.709], [0.774, 6.541, 2.351], [3.461, 9.907, 6.589], [8.777, 2.372, 1.72], [0.666, 9.263, 13.388], [11.637, 7.634, 13.019], [2.496, 12.502, 11.206], [12.567, 1.722, 4.282], [3.014, 12.749, 14.581], [1.59, 0.452, 14.167], [12.159, 9.875, 11.308], [8.125, 1.078, 9.239], [13.927, 13.119, 12.943], [4.104, 7.749, 0.073], [7.247, 8.906, 8.961], [10.649, 14.73, 6.554], [14.256, 13.081, 5.024], [2.568, 4.2, 5.257], [2.691, 5.874, 11.428], [4.637, 7.124, 5.944], [5.397, 10.364, 1.961], [14.518, 12.591, 1.575], [1.467, 11.596, 7.646], [13.436, 13.048, 9.181], [1.364, 0.922, 2.917], [10.746, 13.008, 3.372], [7.422, 7.406, 12.769], [14.778, 0.418, 6.728], [13.279, 10.127, 4.487], [10.861, 13.011, 10.413], [9.56, 8.835, 2.096], [6.399, 11.406, 12.254], [0.481, 6.375, 6.292], [14.621, 3.052, 2.926], [7.055, 5.055, 8.986], [9.678, 4.495, 11.369], [8.936, 10.981, 0.074], [12.441, 6.035, 8.999], [0.954, 3.158, 8.801], [3.621, 13.662, 3.938]]}}, "run_times": ["melt and quench on a learned NEP in LAMMPS, and an anneal on PET-MAD-S 1.6, 6 runs (100 atoms): 1,688 to 1,781 s each on 4 vCPUs (AMD EPYC).", "r²SCAN+rVV10 relaxation in VASP, 6 runs (100 atoms): 797 to 2,290 s each on 16 vCPUs (AMD EPYC, Intel Xeon).", "r²SCAN response to a field in VASP, with no result, 2 runs: 4,259 to 9,806 s each on 16 vCPUs (AMD EPYC, Intel Xeon).", "r²SCAN+rVV10 elastic constants in VASP, 6 runs (100 atoms): 822 to 1,827 s each on 16 vCPUs (AMD EPYC, Intel Xeon).", "HSE06 levels in VASP, 4 runs (100 atoms): 143 to 244 s each on 16 vCPUs (AMD EPYC, Intel Xeon).", "r²SCAN optical spectrum in VASP, 4 runs (100 atoms): 367 to 721 s each on 16 vCPUs (AMD EPYC, Intel Xeon).", "r²SCAN response to a field in VASP, 2 runs (100 atoms): 1,890 to 2,970 s each on 16 vCPUs (AMD EPYC, Intel Xeon).", "r²SCAN+rVV10 force constants in VASP, 2 runs (100 atoms): 653 to 911 s each on 16 vCPUs (AMD EPYC, Intel Xeon)."]}